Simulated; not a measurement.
{"material": "amorphous SiO₂/largely crystalline HfO₂ with an oxide layer of 75% Sm and 25% P", "family": "dipole layers between amorphous silica and largely crystalline hafnia", "design": {"dopant": "Sm", "codopant": "P", "share": 25}, "added_cations_1e14_per_cm2": {"P": 1.81, "Sm": 5.44}, "method": "Learned potentials made this structure. NEP89 quenched the two films, and PET-MAD relaxed them, and then, with every mass set to 25 u, melted the middle of the stack at 5000 K, held it at 3200 K for 4.5 ps, cooled it to 1400 K in 9 ps and then to 100 K, and relaxed it. r²SCAN in our DFT code at 500 eV (PAW, Γ point, dipole correction) then relaxed it for up to 12 steps, towards 0.12 eV/Å. Atoms tagged 0 stayed where the potentials put them, and those tagged 2 moved as one body. The undoped stacks' and crystalline oxides' values were calculated beforehand in our DFT code, with the same PAW files. A threshold shift is the vacuum step of a blank, which is the same stack with a layer of HfO₂, less this stack's. The learned potential is poor for open 4f shells, so it melted Y in place of Sm, and only the DFT relaxation tells the two apart. There Sm is trivalent, with its 4f electrons held in the core, so their levels are left out of the gap. In trials with P alone, no chain of bonds joined the silica to the hafnia in 3 of 16 cells. The shift of such a cell is that of two separate faces with the oxide between them, and not of a bonded gate stack.", "check_against_measurements": "This method missed its check: for six elements, differences between mean shifts were 0.32 V off, where 0.25 was allowed and predicting no change gives 0.44. That supports a large change's direction, and not its size. The other quantities are unchecked. No measured shift was compared for P. No measured shift was compared for Sm.", "limits": "There is no silicon channel, gate metal or fixed charge, and the layer was put at the interface by hand. The potentials have no explicit long-range electrostatics. PET-MAD's energies favour large dipoles more than r²SCAN's do, so it probably exaggerates differences between layers. The slab's free faces can set its gap. The melt's height is fixed by an assumed volume for each oxide, which the added thickness mostly repeats.", "note": "This is one small glass. Its step scatters from glass to glass by 0.6 to 1.2 V, depending on the layer, so only the mean of many is a prediction. A state's shares are as our DFT code divides it among the atoms, and another division would give other shares.", "caution": "Some of these results are doubtful; see the notes after them.", "zero_of_the_shifts": "The blank only adds HfO₂ to HfO₂, which should shift nothing, yet its vacuum step lies 0.26 ± 0.05 V from that of the stack with no layer, for an unknown cause. So the zero of these shifts is unsure by about that much, and those from the blank were mostly more negative than the measured ones.", "threshold_shift_of_all_cells_V": {"mean": -0.531, "standard_error": 0.08, "cells": 126, "mean_from_the_stack_with_no_layer": -0.278}, "r2SCAN": {"vacuum_step_hafnia_less_silica_eV": -0.659, "slab_gap_eV": 4.041, "highest_filled_state_shares": {"O": 0.94, "Si": 0.0, "Hf": 0.01, "P": 0.0, "Sm": 0.04}, "lowest_empty_state_shares": {"O": 0.61, "Si": 0.1, "Hf": 0.07, "P": 0.0, "Sm": 0.22}, "threshold_shift_V": -0.959, "largest_force_left_eV_per_angstrom": 0.115, "dopants": {"P": {"effective_coordination_number": 3.95, "oxygen_bond_angstrom": 1.533, "share_of_its_oxygens_on_Si": 0.12, "share_of_its_oxygens_on_Hf": 0.5}, "Sm": {"effective_coordination_number": 5.25, "oxygen_bond_angstrom": 2.31, "share_of_its_oxygens_on_Si": 0.42, "share_of_its_oxygens_on_Hf": 0.42}}, "Si_O_Si_bridges": 42, "oxygens_on_one_Si": 12, "O_O_bonds": 0}, "structure_from_the_learned_potentials": {"cell_angstrom": [10.5, 10.5, 30.0], "elements": "O O O O O O Si Si O Si Si O Si Si O O O Si O O O O O Si O Si O O O O O O Si O O Si Si Si O Si O O O O Si O O O Si O O Si Si Si O Si O O O Si O Si O O O Si O O O Si O O O Hf O Hf O O Hf O O O O O Hf Hf O O O O O O Hf O Hf O O O O Hf O O O O O O Hf Hf Hf Hf O O Hf O O O Hf Hf O O O Hf O O O Hf Hf Hf O Hf O O O Hf Hf O O Hf O O O O O Hf P O O O O O O O O O O Sm O Sm O P Sm O Sm Sm O Sm", "tags": "0100101101011100000011111000011001011101100101010000111000100011111111112112211222121222121121121111222111121211222221222121222221211211121121111111111111111111111111", "positions_angstrom": [[6.141, 8.973, 7.55], [8.145, 4.994, 13.245], [9.391, 1.949, 9.31], [10.166, 5.298, 6.504], [0.746, 7.746, 10.14], [6.963, 2.756, 8.662], [8.32, 3.211, 9.462], [10.039, 1.669, 12.434], [1.742, 6.793, 5.732], [4.64, 8.604, 10.596], [8.683, 5.002, 7.11], [9.207, 0.644, 11.404], [7.17, 4.385, 12.114], [3.506, 9.403, 13.413], [5.403, 3.307, 6.705], [3.148, 7.397, 7.909], [1.824, 9.548, 8.233], [3.17, 6.574, 6.504], [3.683, 3.306, 8.682], [4.172, 9.455, 9.299], [6.214, 8.932, 10.883], [5.888, 3.762, 12.854], [8.603, 7.798, 11.056], [3.073, 3.444, 10.184], [4.514, 7.027, 10.348], [0.199, 6.823, 6.254], [8.494, 9.266, 6.826], [4.538, 7.1, 5.776], [6.724, 8.22, 5.255], [3.018, 2.081, 11.071], [1.73, 5.253, 12.7], [7.877, 6.436, 6.889], [0.592, 8.653, 8.82], [1.615, 4.145, 10.274], [10.077, 9.801, 9.303], [9.065, 0.438, 9.782], [10.177, 7.322, 11.291], [6.362, 8.526, 14.008], [7.638, 0.006, 9.064], [7.297, 8.24, 11.844], [7.597, 9.289, 13.167], [3.407, 5.007, 6.756], [8.854, 4.558, 8.684], [10.147, 5.703, 11.261], [5.357, 8.448, 6.193], [10.443, 3.203, 12.059], [4.016, 9.436, 6.535], [1.031, 0.949, 12.558], [8.147, 7.855, 6.044], [7.968, 3.675, 6.425], [6.979, 1.038, 6.717], [7.304, 10.127, 7.538], [2.534, 1.635, 12.607], [5.201, 5.594, 10.186], [7.97, 8.116, 17.735], [4.506, 4.257, 7.671], [0.11, 7.644, 7.656], [5.345, 5.358, 8.585], [6.399, 7.295, 12.931], [3.329, 9.028, 7.984], [9.567, 7.525, 5.276], [6.842, 2.643, 7.053], [7.951, 3.4, 11.025], [8.137, 4.182, 16.562], [3.742, 8.836, 11.909], [10.202, 9.427, 19.754], [4.124, 4.534, 10.892], [4.066, 7.402, 16.78], [6.578, 5.518, 11.0], [0.742, 4.557, 11.607], [0.119, 8.029, 12.654], [9.27, 1.455, 13.832], [10.405, 3.582, 24.743], [3.588, 8.648, 18.284], [0.862, 10.205, 18.866], [10.403, 10.272, 23.218], [5.154, 9.154, 22.931], [7.029, 5.19, 21.191], [5.455, 6.202, 20.437], [5.153, 6.432, 22.732], [5.154, 3.902, 22.922], [6.901, 3.583, 24.741], [3.32, 2.574, 20.572], [8.653, 9.157, 22.925], [5.019, 1.437, 20.556], [6.903, 5.021, 23.212], [10.406, 6.388, 24.683], [10.401, 1.139, 24.695], [6.824, 2.481, 20.425], [1.652, 9.152, 22.926], [2.24, 7.708, 19.272], [3.507, 5.525, 20.914], [1.652, 7.68, 24.315], [3.3, 0.038, 21.086], [3.171, 3.493, 18.574], [8.654, 3.907, 22.929], [0.315, 0.276, 15.774], [3.057, 10.176, 17.118], [10.448, 5.337, 21.132], [6.722, 9.208, 19.409], [5.161, 1.181, 22.734], [8.653, 6.435, 22.729], [3.4, 8.828, 24.745], [6.804, 10.466, 21.039], [1.498, 4.77, 19.069], [8.624, 2.223, 18.641], [7.024, 3.565, 18.263], [1.653, 2.433, 24.32], [8.701, 6.233, 20.564], [5.153, 7.681, 24.318], [1.59, 2.168, 18.909], [10.275, 2.397, 20.636], [10.406, 5.019, 23.212], [3.404, 6.386, 24.687], [1.658, 6.43, 22.729], [10.402, 8.83, 24.742], [3.403, 10.266, 23.217], [1.453, 0.978, 17.165], [6.903, 6.389, 24.686], [6.904, 8.83, 24.744], [8.654, 1.187, 22.734], [1.681, 1.163, 20.656], [1.655, 3.9, 22.925], [10.136, 7.824, 20.034], [3.405, 3.58, 24.742], [3.404, 5.018, 23.212], [8.652, 7.685, 24.314], [5.155, 2.435, 24.316], [3.406, 1.138, 24.686], [8.474, 1.386, 20.55], [1.649, 1.18, 22.737], [5.058, 7.945, 19.43], [5.014, 0.01, 19.088], [6.904, 10.273, 23.219], [10.301, 3.483, 18.88], [10.498, 10.307, 21.133], [5.884, 5.158, 18.858], [8.654, 2.434, 24.32], [2.728, 2.884, 13.565], [2.28, 8.731, 14.166], [6.908, 1.14, 24.694], [8.765, 4.844, 19.095], [5.025, 2.627, 18.665], [1.672, 6.239, 20.456], [4.141, 5.964, 16.207], [3.108, 5.874, 15.032], [5.478, 5.609, 15.554], [3.483, 0.496, 13.242], [8.712, 10.069, 19.388], [4.953, 9.208, 14.245], [9.785, 7.256, 15.082], [3.041, 2.316, 16.909], [0.12, 2.7, 17.025], [7.213, 7.615, 20.476], [6.188, 9.629, 17.186], [1.216, 6.822, 14.192], [8.315, 10.004, 15.913], [8.825, 1.989, 16.0], [6.959, 7.99, 15.438], [7.45, 8.974, 16.616], [4.895, 1.092, 17.047], [6.736, 2.091, 16.75], [9.931, 9.555, 14.272], [7.979, 5.8, 15.206], [3.675, 5.004, 17.292], [3.965, 4.521, 13.365]]}, "structure_after_r2SCAN": {"cell_angstrom": [10.5, 10.5, 30.0], "elements": "O O O O O O Si Si O Si Si O Si Si O O O Si O O O O O Si O Si O O O O O O Si O O Si Si Si O Si O O O O Si O O O Si O O Si Si Si O Si O O O Si O Si O O O Si O O O Si O O O Hf O Hf O O Hf O O O O O Hf Hf O O O O O O Hf O Hf O O O O Hf O O O O O O Hf Hf Hf Hf O O Hf O O O Hf Hf O O O Hf O O O Hf Hf Hf O Hf O O O Hf Hf O O Hf O O O O O Hf P O O O O O O O O O O Sm O Sm O P Sm O Sm Sm O Sm", "tags": "0100101101011100000011111000011001011101100101010000111000100011111111112112211222121222121121121111222111121211222221222121222221211211121121111111111111111111111111", "positions_angstrom": [[6.141, 8.973, 7.55], [8.281, 5.025, 13.158], [9.391, 1.949, 9.31], [10.166, 5.298, 6.504], [0.788, 7.738, 10.116], [6.963, 2.756, 8.662], [8.33, 3.207, 9.45], [10.155, 1.63, 12.378], [1.742, 6.793, 5.732], [4.693, 8.585, 10.571], [8.683, 5.002, 7.11], [9.274, 0.627, 11.387], [7.267, 4.386, 12.094], [3.628, 9.398, 13.417], [5.403, 3.307, 6.705], [3.148, 7.397, 7.909], [1.824, 9.548, 8.233], [3.17, 6.574, 6.504], [3.683, 3.306, 8.682], [4.172, 9.455, 9.299], [6.282, 8.866, 10.79], [6.031, 3.715, 12.86], [8.677, 7.758, 11.045], [3.136, 3.43, 10.197], [4.528, 7.007, 10.339], [0.199, 6.823, 6.254], [8.494, 9.266, 6.826], [4.538, 7.1, 5.776], [6.724, 8.22, 5.255], [3.122, 2.067, 11.074], [1.791, 5.173, 12.696], [7.877, 6.436, 6.889], [0.592, 8.653, 8.82], [1.678, 4.113, 10.252], [10.077, 9.801, 9.303], [9.071, 0.438, 9.774], [10.245, 7.266, 11.273], [6.484, 8.528, 13.975], [7.638, 0.006, 9.064], [7.36, 8.233, 11.801], [7.637, 9.321, 13.073], [3.407, 5.007, 6.756], [8.854, 4.558, 8.684], [10.224, 5.652, 11.188], [5.357, 8.448, 6.193], [10.526, 3.159, 12.011], [4.016, 9.436, 6.535], [1.147, 0.882, 12.482], [8.147, 7.855, 6.044], [7.968, 3.675, 6.425], [6.979, 1.038, 6.717], [7.304, 10.127, 7.538], [2.636, 1.6, 12.592], [5.233, 5.584, 10.19], [8.368, 7.991, 17.594], [4.506, 4.257, 7.671], [0.11, 7.644, 7.656], [5.345, 5.358, 8.585], [6.472, 7.292, 12.899], [3.329, 9.028, 7.984], [9.567, 7.525, 5.276], [6.842, 2.643, 7.053], [8.004, 3.382, 11.011], [8.562, 4.186, 16.59], [3.844, 8.819, 11.917], [10.762, 9.349, 19.674], [4.189, 4.509, 10.902], [4.466, 7.467, 16.806], [6.62, 5.499, 10.984], [0.81, 4.522, 11.58], [0.246, 7.917, 12.628], [9.486, 1.402, 13.808], [10.979, 3.485, 24.682], [4.092, 8.746, 18.361], [1.416, 10.164, 18.815], [10.977, 10.176, 23.157], [5.728, 9.058, 22.869], [7.584, 5.127, 21.127], [6.012, 6.162, 20.38], [5.727, 6.336, 22.67], [5.728, 3.806, 22.86], [7.476, 3.486, 24.68], [3.861, 2.484, 20.586], [9.227, 9.061, 22.864], [5.575, 1.384, 20.517], [7.477, 4.924, 23.15], [10.98, 6.292, 24.622], [10.975, 1.042, 24.634], [7.42, 2.392, 20.373], [2.227, 9.056, 22.865], [2.81, 7.721, 19.346], [4.073, 5.439, 20.846], [2.227, 7.584, 24.254], [3.853, -0.075, 21.018], [3.71, 3.493, 18.597], [9.228, 3.811, 22.868], [0.73, 0.398, 15.797], [3.518, 10.193, 17.085], [11.009, 5.247, 21.068], [7.252, 9.137, 19.344], [5.735, 1.085, 22.673], [9.228, 6.338, 22.667], [3.974, 8.732, 24.684], [7.37, 10.388, 20.967], [2.062, 4.755, 19.054], [9.266, 2.164, 18.63], [7.58, 3.512, 18.349], [2.228, 2.337, 24.258], [9.262, 6.179, 20.528], [5.727, 7.585, 24.257], [2.159, 2.132, 18.901], [10.862, 2.3, 20.653], [10.98, 4.922, 23.151], [3.978, 6.289, 24.626], [2.232, 6.333, 22.668], [10.976, 8.733, 24.681], [3.977, 10.17, 23.156], [1.98, 1.041, 17.133], [7.477, 6.292, 24.625], [7.478, 8.734, 24.682], [9.229, 1.09, 22.673], [2.241, 1.075, 20.613], [2.229, 3.804, 22.864], [10.693, 7.747, 19.949], [3.979, 3.483, 24.681], [3.978, 4.922, 23.151], [9.227, 7.588, 24.252], [5.729, 2.338, 24.255], [3.98, 1.041, 24.625], [9.072, 1.274, 20.486], [2.224, 1.084, 22.676], [5.592, 7.908, 19.39], [5.506, -0.029, 19.053], [7.478, 10.176, 23.158], [10.884, 3.476, 18.943], [11.03, 10.207, 21.07], [6.435, 5.143, 18.795], [9.228, 2.338, 24.259], [2.761, 2.822, 13.592], [2.347, 8.783, 14.145], [7.482, 1.043, 24.633], [9.306, 4.777, 19.082], [5.55, 2.618, 18.685], [2.241, 6.198, 20.443], [4.445, 6.034, 16.248], [3.304, 5.921, 15.185], [5.692, 5.649, 15.436], [3.619, 0.488, 13.22], [9.27, 9.963, 19.289], [5.055, 9.172, 14.257], [9.93, 7.294, 15.122], [3.548, 2.399, 16.862], [0.725, 2.84, 17.047], [7.774, 7.552, 20.395], [6.645, 9.594, 17.193], [1.337, 6.735, 14.279], [8.704, 9.944, 15.852], [9.38, 2.018, 16.053], [7.169, 8.033, 15.368], [7.842, 8.913, 16.53], [5.401, 1.107, 16.936], [7.32, 2.043, 16.886], [10.34, 9.63, 14.209], [8.145, 5.794, 15.223], [4.153, 5.065, 17.372], [4.094, 4.491, 13.449]]}, "notes_on_the_results": {"known_limit": "Where our DFT code holds a lanthanide's 4f shell in the core, it uses pslibrary's PAW files with an added f projector. That projector was set by agreement with VASP, so a repeat in VASP isn't wholly independent. "}, "run_times": ["melt and quench of 2 cells with the learned potential PET-MAD, 64 runs (166 atoms): 2,978 to 6,451 s each on 4 vCPUs (AMD EPYC, Intel Xeon).", "r²SCAN relaxation in our DFT code, 128 runs (166 atoms): 169 to 1,270 s each on 16 vCPUs (AMD EPYC, Intel Xeon).", "HSE06 single point in our DFT code, 3 runs (166 atoms): 434 to 578 s each on 16 vCPUs (AMD EPYC)."]}